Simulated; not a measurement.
{"formula": "MgPtGa6", "space_group": "C2/m", "property": "plasma frequency and Fermi velocity", "method": {"name": "r²SCAN", "program": "The DFT code and BoltzTraP2 26.3.1", "known_error": "In our tests on 28 metals, its plasma frequencies missed the measured ones by 13% in the median and were mostly too high, most of all in the magnets Fe and FeSn, at 1.7 and 2.6 times the measured."}, "notes": ["BoltzTraP2 interpolated the bands from 2952 irreducible k-points. The sums over the Fermi surface are at 300 K, without spin–orbit coupling. The plasma frequency is Drude's, unscreened. All electrons are taken to have one mean free path λ, which isn't calculated. Correlations that make electrons heavier are left out."], "values": {"plasma_frequency_eV": 5.89, "rms_fermi_velocity_1e5_m_per_s": 8.63, "resistivity_times_mean_free_path_1e-16_ohm_m2": 12.9, "lowest_plasma_frequency_eV": 5.48, "highest_plasma_frequency_eV": 6.48, "resistivity_times_mean_free_path_along_best_axis_1e-16_ohm_m2": 10.7, "resistivity_times_mean_free_path_along_worst_axis_1e-16_ohm_m2": 15.1}, "structure": {"cell": {"a": 6.605, "b": 8.704, "c": 5.564, "beta": 112.99}, "sites": [["Mg", "2a", 0, 0, 0], ["Pt", "2c", 0, 0, 0.5], ["Ga", "4i", 0.4152, 0, 0.7195], ["Ga", "8j", 0.1293, 0.2496, 0.7579]], "relaxed_in": "r²SCAN", "starting_structure": "a calculated one from the Alexandria database"}, "ground_state": {"method": "r²SCAN", "program": "dft", "energy_above_hull_meV_per_atom": 119, "magnetic_order": "none"}, "notes_on_the_results": {"notes": ["The plasma frequency is 6.48 eV at 9° from the normal to the ab plane, 5.65 at 9° from a and 5.48 along b, with a root mean square of 5.89. On their own k-mesh, these sums have 0.33 states per eV and atom at the Fermi level.", "The resistivity times λ is 10.7 × 10⁻¹⁶ Ω m² at 9° from c, 13.8 at 9° from the normal to the bc plane and 15.1 along b, with a harmonic mean of 12.9."]}, "run_times": {"this_property": ["r²SCAN single point with band energies, 8 runs (8 atoms, 7×7×7 k-mesh): from 10 s (bands at 149 k-points) to 23 s (bands at 1,476 k-points) on 16 vCPUs (AMD EPYC), summing to 1.9 min.", "BoltzTraP2, band interpolation and Boltzmann transport, 4 runs (8 atoms, 5 bands): from 10 s (391 irreducible k-points) to 48 s (2,952 irreducible k-points) on 4 vCPUs (Intel Xeon), summing to 87 s.", "Together these used 37 vCPU-minutes."]}}